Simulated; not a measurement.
{"film": "amorphous InGaZnO₄ (cooled at 270 K/ps)", "defect": "an oxygen vacancy", "method": "Plane-wave PAW DFT in VASP 6.6.1, with the potentials In_d, Ga_d_GW, Zn, O and H, at 450 eV, in a periodic amorphous cell of about 72 metal atoms, made self-consistent at the one k-point (¼, ¼, ¼). Each run begins with a rough one in PBEsol, which in a charged cell gives a BRMIX warning, as it starts from neutral atoms. Every run is a single point at a structure that r²SCAN relaxed in our DFT code, in a cell that a learned potential had quenched. A defect's structure is a minimum from a search about one site. It needn't be the lowest there, nor its charge the stable one. The cell has one defect for about 100 O, and a uniform background cancels any charge. Its O are matched to the perfect film's by the least movement, which also names any vacant site, and a distance from the defect is from the nearest of that site and its H. r²SCAN and LAK are meta-GGAs, and HSE06 is a screened hybrid. A quadrupole coupling, as NMR sees it, is C_Q = eQV_zz/h, where V_zz is the largest principal value in size of the electric field gradient at the nucleus, with the atoms at rest and no spin. η is that tensor's asymmetry, from 0 to 1, and near 1 the sign of C_Q means little. Q is 2.85783 for ²H, −25.58 for ¹⁷O, 772 for ¹¹⁵In, 107 for ⁷¹Ga and 122 for ⁶⁷Zn, in mb (Pyykkö, Mol. Phys. 116, 1328, 2018), the last good to 8%. The cores are frozen, so their polarisation is left out. The atoms described are any H, any hydroxyl's O, the nearest metal to any H on metal and, where electrons are trapped, the nearby metal or pair of metals whose spheres gain most s electrons in r²SCAN. Beside an H, those must also match the metals that hold the electrons in our DFT code. If that leaves no O or no metal, the most changed one is added, which is that within 4 Å whose 1s level the defect moves most, up or down. In, Ga and Zn count as bonded to O within 2.65, 2.35 and 2.5 Å, and to H within 2.45, 2.2 and 2.25, and H to O within 1.3.", "film's_making": "The film is modelled by 8 cubic, periodic and stoichiometric cells of 168 atoms, with no surface and no hydrogen of their own. A learned potential cooled each from a melt, at 270 K/ps from 1,900 to 700 K, at no pressure. r²SCAN relaxed the cells to zero pressure, though a cube keeps a shear stress of about 1 GPa, and aged them: it put a vacancy (neutral, and +2) or a proton at each O, or a hydride beside each metal atom, relaxed, undid that and relaxed again, and kept any form that was over 0.04 eV lower with no O–O or metal–metal bond. A wider search can still find lower ones. A sputtered or ALD film isn't made so, and its structure may differ.", "known_errors": "Against PySCF's r²SCAN with all electrons in 11 small molecules, the gradients at In, Ga and Zn were on average 10 to 12% too small with the usual potentials, and 2 to 4% with semicore ones, which free the next s and p shells. With either they were about 4% too small at O, and 3% too large at H. In four cells of amorphous InGaZnO₄, semicore potentials raised In's by 10%, Ga's by 9% and Zn's by 4%. No value here is corrected for that. In five defects' cells with the usual potentials, a cutoff of 600 eV or four k-points moved an element's in r²SCAN by under 1% on average. No larger cell was tried, and no second code has repeated a film.", "lab_check": "Against seven measured couplings of Zn, Ga and O in crystalline oxides and hydroxides, r²SCAN's median miss was 20%, which misses our bar of 15%, LAK's 20% and HSE06's 18%. r²SCAN's were 20 to 26% too small at three Ga, 43% at the one Zn, and up to 17% too large at three O. With semicore potentials, which we tried afterwards, its median miss was 18%. We found none at In or H, or in a film.", "series": "Quadrupole couplings: oxygen vacancies in amorphous InGaZnO₄ (cooled at 270 K/ps)", "cell": {"name": "cell 1, site 88", "atoms_with_no_defect": "In24 Ga24 Zn24 O96", "side_Å": 13.06, "film's_density_g/cm³": 5.75}, "charge": "0", "metals_about_the_vacant_site_in_the_perfect_film": "In2Ga", "atoms_within_4_Å_of_the_defect_or_described_below,_by_their_numbers_in_this_cell,_xyz_in_Å": "the vacant site: 0.00 0.00 0.00; Ga 41: -1.22 -1.05 0.29; In 1: -0.37 1.49 0.75; In 6: 2.51 0.43 0.06; O 153: 0.96 2.39 -0.61; O 138: 2.20 -1.64 -0.09; O 133: 1.77 1.16 1.88; O 88: -0.71 -2.25 1.56; O 115: -2.11 2.13 -0.41; O 163: -2.84 -0.40 1.12; O 164: -0.79 1.03 -2.91; O 81: -2.27 -2.10 -0.88; O 123: 2.51 0.72 -2.01; In 18: 1.11 -3.08 1.18; In 5: 1.09 2.05 -2.68; Ga 24: -2.46 1.44 -2.12; O 148: -1.53 2.31 2.40; O 159: 1.63 -1.68 3.04; Ga 30: 1.89 0.06 3.40; Zn 68: -3.17 1.41 1.80", "nuclei": [{"nucleus": "¹⁷O of atom 123", "is": "the most changed O within 4 Å", "neighbours_(and_how_many_O_each_metal_has)": "In at 2.06 Å (5 O), In at 2.06 Å (5 O), In at 2.10 Å (5 O)", "from_the_defect_Å": 3.3, "in_the_perfect_film": "In at 2.05 Å (5 O), In at 2.05 Å (5 O), In at 2.10 Å (6 O)", "moved_from_there_Å": 0.13, "in_the_perfect_film_in_r²SCAN": {"C_Q_MHz": 4.12, "η": 0.77}, "C_Q_MHz": {"r²SCAN": 3.86, "LAK": 3.48, "HSE06": 4.15}, "η": {"r²SCAN": 0.5, "LAK": 0.53, "HSE06": 0.48}}, {"nucleus": "¹¹⁵In of atom 1", "is": "a metal with a share of the trapped electrons", "neighbours": "O at 2.11, 2.18, 2.19, 2.44 and 2.58 Å; nearest metal Ga at 2.72 Å", "from_the_defect_Å": 1.71, "in_the_perfect_film": "O at 2.07, 2.10, 2.11, 2.15, 2.26 and 2.45 Å; nearest metal Ga at 2.98 Å", "moved_from_there_Å": 0.39, "s_electrons_gained_in_r²SCAN": 0.09, "in_the_perfect_film_in_r²SCAN": {"C_Q_MHz": -188, "η": 0.94}, "C_Q_MHz": {"r²SCAN": 155, "LAK": 163, "HSE06": 168}, "η": {"r²SCAN": 0.37, "LAK": 0.48, "HSE06": 0.43}}, {"nucleus": "⁷¹Ga of atom 41", "is": "a metal with a share of the trapped electrons", "neighbours": "O at 1.82, 1.90 and 1.93 Å; nearest metal In at 2.72 Å", "from_the_defect_Å": 1.63, "in_the_perfect_film": "O at 1.80, 1.81, 1.84 and 1.91 Å; nearest metal In at 3.00 Å", "moved_from_there_Å": 0.24, "s_electrons_gained_in_r²SCAN": 0.09, "in_the_perfect_film_in_r²SCAN": {"C_Q_MHz": 23.4, "η": 0.45}, "C_Q_MHz": {"r²SCAN": 21.4, "LAK": 22.2, "HSE06": 22.3}, "η": {"r²SCAN": 0.71, "LAK": 0.77, "HSE06": 0.7}}], "other_atoms_within_4_Å": {"columns": "the atom (and its neighbours), its distance from the defect in Å, C_Q in MHz in the perfect film in r²SCAN, the same here in r²SCAN, LAK and HSE06, and η here in r²SCAN", "rows": ["In 6 (5 O, was 6 O) 2.55 173 274 272 286 0.21", "O 153 (In3Ga) 2.65 2.66 3.03 2.75 3.21 0.40", "O 138 (In2Ga) 2.74 2.71 3.51 3.17 3.73 0.71", "O 133 (In3Ga) 2.83 3.20 -2.82 -2.57 -3.08 0.69", "O 88 (InGaZn) 2.83 5.10 5.35 4.93 5.59 0.36", "O 115 (InGa2, was InGa2Zn) 3.03 2.63 2.94 2.70 3.12 0.21", "O 163 (InGa2Zn) 3.08 0.96 -0.60 -0.62 -0.57 0.71", "O 164 (InGa2) 3.19 6.42 6.13 5.74 6.36 0.36", "O 81 (In2Ga) 3.22 5.85 6.31 5.88 6.55 0.92", "In 18 (6 O) 3.48 -190 -207 -205 -218 0.68", "In 5 (5 O) 3.55 182 171 170 179 0.88", "Ga 24 (4 O) 3.55 18.3 18.4 18.3 19.1 0.69", "O 148 (InGaZn2) 3.67 -1.86 -1.90 -1.83 -1.95 0.31", "O 159 (InGa2) 3.84 4.63 4.56 4.37 4.71 0.64", "Ga 30 (4 O) 3.89 -17.7 17.6 17.6 18.3 0.95", "Zn 68 (4 O, was 5 O) 3.91 24.7 27.4 28.1 27.9 0.40"]}, "run_times": ["r²SCAN ground state, with core levels and field gradients, in VASP, 2 runs (167 to 168 atoms): 737 to 793 s each on 16 vCPUs (AMD EPYC).", "LAK ground state, with core levels and field gradients, in VASP (167 atoms): 1,072 s on 16 vCPUs (AMD EPYC).", "HSE06 ground state, with core levels and field gradients, in VASP (167 atoms): 2,474 s on 16 vCPUs (Intel Xeon)."]}